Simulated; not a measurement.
{"formula": "Ca2VO4", "space_group": "P2_1/c", "property": "band gap and magnetic moments under pressure", "method": {"name": "r²SCAN+U (U = 1 eV on V), from cells of slightly less and more volume with the shape and atoms relaxed, at 0 K", "program": "dft", "known_error": "In our tests of r²SCAN on nine mostly stiff crystals without moments, the gap's dE/d ln V was on average 1.0 eV from the measured one and its dE/dP 7 meV per GPa, though a soft crystal's error per GPa can be many times that, and those tests say nothing of a magnet's slopes."}, "notes": ["The remaining notes are on the crystal's structure and ground state.", "r²SCAN+U can choose the wrong magnetic order, or give one to a crystal that really has none.", "A U can give moments to a compound with one d electron that really has none, as it does the metal SrVO₃, and VO₂, whose ions really pair."], "caution": "Some of these results are doubtful; see the notes after them.", "values": {"gap_slope_with_pressure_meV_per_GPa": -4.7, "gap_slope_with_log_volume_eV": 0.45, "least_direct_gap_slope_with_log_volume_eV": 0.1, "log_moment_slope_with_log_volume": 0.29, "hydrostatic_bulk_modulus_GPa": 93.8}, "structure": {"cell": {"a": 5.655, "b": 6.878, "c": 10.428, "beta": 114.37}, "sites": [["Ca", "4e", 0.0054, 0.0079, 0.2102], ["Ca", "4e", 0.271, 0.6406, 0.0576], ["V", "4e", 0.3741, 0.2049, 0.0847], ["O", "4e", 0.1412, 0.1639, 0.6356], ["O", "4e", 0.2601, 0.5287, 0.5352], ["O", "4e", 0.2974, 0.15, 0.4254], ["O", "4e", 0.3053, 0.7412, 0.286]], "relaxed_in": "r²SCAN+U (U = 1 eV on V)", "starting_structure": "a guess, made by putting other elements into another crystal's structure, and relaxing or resizing it with learned potentials"}, "ground_state": {"method": "r²SCAN+U", "program": "dft", "energy_above_hull_meV_per_atom": 45, "band_gap_eV": 1.22, "magnetic_order": "antiferromagnetic"}, "notes_on_the_results": {"notes": ["With 2% less and more volume (steps of 0.02 in ln V), and the shape and atoms relaxed, in the same magnetic order, the pressure changes by +1.97 and −1.79 GPa, which is a bulk modulus of 93.8 GPa. Each 1% of volume changes a by 0.45%, b by 0.25% and c by 0.46%, and the angles too.", "The r²SCAN+U gap changes by −7 meV when squeezed and by +11 meV when stretched, so dE/d ln V is 0.45 eV and dE/dP is −4.7 meV per GPa.", "The least direct gap changes by 0 meV when squeezed and by +4 meV when stretched, so its dE/d ln V is 0.10 eV and its dE/dP is −1.1 meV per GPa. The two sides differ, so that slope is rough.", "The integral of the spin density's size, which is 0.16 μB per atom, changes by −0.59% when squeezed and by +0.57% when stretched, so d ln m/d ln V is 0.29.", "A slope of under 1 eV in the volume is within the method's error, so even its sign is unsure.", "The remaining notes are on the crystal's structure and ground state.", "Another structure of this formula, one built by analogy with a form of Ca₂MnO₄, in space group I4_1/acd, lies 33 meV per atom below the crystal."]}, "run_times": {"this_property": ["r²SCAN+U relaxation in a fixed cell, 7 runs (28 atoms, 112 k-points, spin-polarised): from 2.0 min (4 steps) to 4.2 min (8 steps) on 16 vCPUs (AMD EPYC), summing to 21 min.", "r²SCAN+U single point with band energies, 3 runs (28 atoms, 112 k-points, bands at 49 k-points, spin-polarised): 72 to 76 s each on 16 vCPUs (AMD EPYC), summing to 3.7 min.", "Together these used 6.5 vCPU-hours."]}}